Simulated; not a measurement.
{"material": "amorphous C₆₂H₃₈ at 2.084 g/cm³", "family": "covalent amorphous films", "design": {"base": "C", "second": "H", "second_percent": 38, "third": null, "third_percent": 0, "fourth": null, "fourth_percent": 0, "packing": 81}, "nominal_atomic_percent": {"C": 62.0, "H": 38.0}, "method": "Learned potentials (NEPs) cooled 6 melts of about 137 atoms (starting temperature 4000 K) at 8.8 to 35 K/ps, at the design's density. Of several coolings of each, the amorphous one of lowest energy was annealed by the learned potential PET-MAD. The amorphous ones were 6 from NEP89. r²SCAN+rVV10 then relaxed each glass's atoms at 0 K. Springs hindered gas molecules from forming while it was hot, and where there is Si they also hinder any O from bonding to C or H. The density is an input. So fast a quench leaves far more dangling bonds than a real film has, and the composition may really crystallise or unmix. VASP then calculated the cells in r²SCAN+rVV10 at one k-point, without spin. A cell counts as relaxed if no force is over 0.15 eV/Å. A learned potential proposes how the ions follow a strain or a field, and directions in which it slides are pinned. That can leave one cell's modulus a fifth too high. The moduli are Voigt's averages, an upper bound. Neighbours are counted within 0.4 Å of the sum of their covalent radii but not across four-membered rings, and their means are over the atoms other than hydrogen. The mean bond length averages each kind of bond's median, and leaves out bonds to hydrogen. The formation energy is from the elements' crystals and molecules, whose runs had their own cutoff and k-meshes, with no correction. The electrons' responses are plain r²SCAN's. The spectrum is of independent electrons on a finer mesh, with the empty bands raised by HSE06's shift. The index is at 633 nm, from ε∞ in a finite field, with that spectrum's dispersion. A defect's absorption can pull a cell's index below √ε∞.", "check_against_measurements": {"summary": "Against measurements on deposited films, at their measured densities, this method's mean error, and its root-mean-square error in a change, were: Young's modulus 15% high and 31% (9 cases, and 4 with no value); index 31% high and 76% (10 cases, and 7 with no value); dielectric constant κ 4% low and 23% (13 cases, and 1 with no value). Over amorphous materials of all sorts, they were 1% high and 2% for 50 bond lengths, and 1% high and 13% for 53 coordination numbers. The index did no better than predicting no change. No formation energy or thermal conductivity was compared.", "properties": {"Young's modulus": {"bar": "missed, with an error in a change of 31%, against a bar of 22% and 143% for predicting no change", "least_change_taken_as_resolved": "37%"}, "dielectric constant κ": {"bar": "missed, with an error in a change of 23%, against a bar of 15% and 40% for predicting no change", "least_change_taken_as_resolved": "27%"}, "mean bond length": {"bar": "missed, with an error in a change of 2.7% among films, against a bar of 2% and 22% for predicting no change", "least_change_taken_as_resolved": "4%"}, "mean coordination number": {"bar": "missed, with an error in a change of 13% (15% among films), against a bar of 10% and 69% for predicting no change", "least_change_taken_as_resolved": "17%"}}, "failed": {"refractive index": "an error in a change of 76%, against a bar of 3.5% and 18% for predicting no change"}}, "caution": "Some of these results are doubtful; see the notes after them.", "density_g_per_cm3": {"mean": 2.084, "standard_error": 0.0, "cells": 6}, "youngs_modulus_gpa": {"mean": 194.377, "standard_error": 3.466, "cells": 6}, "mean_coordination": {"mean": 3.407, "standard_error": 0.004, "cells": 6}, "mean_bond_length_angstrom": {"mean": 1.478, "standard_error": 0.002, "cells": 6}, "formation_energy_ev_per_atom": {"mean": 0.198, "standard_error": 0.004, "cells": 6}, "pressure_gpa": {"mean": 10.874, "standard_error": 0.653, "cells": 6}, "reuss_lower_bound_on_youngs_modulus_gpa": 170.626, "neighbours": {"C": {"C": {"number": 2.794, "median_distance_angstrom": 1.478}, "H": {"number": 0.613, "median_distance_angstrom": 1.085}}, "H": {"C": {"number": 1.0, "median_distance_angstrom": 1.085}}}, "notes_on_the_results": {"remarks": ["Cell 1 gave no response to a field. The electrons didn't reach self-consistency.", "Cell 3 gave no response to a field. Its ε∞ was very uneven or far too large, as a level in the gap can make it, and is left out.", "Cell 4 gave no response to a field. The electrons didn't reach self-consistency.", "The cells together hold free molecules, which a real film might lose: 1 C2H6.", "HSE06's highest filled and lowest empty levels at Γ, which may be a defect's, lie 0.55, 1.81, 0.73, 0.98 eV apart in the cells. It puts the six levels on each side of the gap 0.65 eV further apart, on average, than r²SCAN does."]}, "run_times": ["melt and quenches on learned NEPs in LAMMPS, and an anneal on PET-MAD-S 1.6, 6 runs (136 to 137 atoms): 8,360 to 8,798 s each on 4 vCPUs (AMD EPYC).", "r²SCAN+rVV10 relaxation in VASP, 6 runs (136 to 137 atoms): 298 to 541 s each on 16 vCPUs (AMD EPYC, Intel Xeon).", "r²SCAN response to a field in VASP, with no result, 2 runs: 2,312 to 3,628 s each on 16 vCPUs (AMD EPYC, Intel Xeon).", "r²SCAN+rVV10 elastic constants in VASP, 6 runs (136 to 137 atoms): 654 to 1,258 s each on 16 vCPUs (AMD EPYC, Intel Xeon).", "HSE06 levels in VASP, 4 runs (136 to 137 atoms): 48 to 93 s each on 16 vCPUs (AMD EPYC, Intel Xeon).", "r²SCAN optical spectrum in VASP, 4 runs (136 to 137 atoms): 237 to 426 s each on 16 vCPUs (AMD EPYC, Intel Xeon).", "r²SCAN response to a field in VASP, 2 runs (137 atoms): 815 to 1,288 s each on 16 vCPUs (AMD EPYC).", "r²SCAN+rVV10 force constants in VASP (137 atoms): 936 s on 16 vCPUs (AMD EPYC).", "r²SCAN+rVV10 force constants in VASP, with no result: 425 s on 16 vCPUs (Intel Xeon)."]}